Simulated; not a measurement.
{"step": "CH3C(CH)O* → CH3CCH* + O*", "face": "Mo(110)", "about": "Part of a network of reactions for the thermal atomic layer deposition of Mo on itself. The slab was cut from the crystal at rev-vdW-DF2's lattice (a = 3.149 Å), and is 6.7 Å thick, with its lowest 50% of atoms held. In rev-vdW-DF2's tests of this slab with Cl, CO and an adatom, a finer k-mesh than the energies' moved an energy of adsorption by up to 0.03 eV (1.5%), a wider cell (where the site was the same) by 0.02 eV (0.8%), and more held layers by 0.02 eV (0.9%), where the percentages are of those energies' mean size. ", "method": "Plane-wave PAW DFT in our DFT code. rev-vdW-DF2 made the structures and vibrations, from starts that learned potentials proposed, and r²SCAN+rVV10, optB88-vdW and RPBE are single points on those structures. optB88-vdW is close kin to rev-vdW-DF2, so their agreement shows little, and RPBE has no dispersion, so it binds large fragments too weakly. A star marks what is adsorbed. Each fragment is alone in its cell on a clean face, where a film that grows is crowded and rough. Energies are electronic, with no zero-point energy unless they say so. The slab is Mo64, with its lowest 32 atoms held, in a cell of 1.12 nm² by 25 Å, with a dipole correction. Its k-mesh is 2×2 shifted for structures and 3×3 for energies, which are extrapolated from a Gaussian smearing of 0.2 eV. Each energy had a search for lower electronic states. rev-vdW-DF2's also tested for a magnet, and the other methods have spin only where it found one. Wavenumbers are with the slab held still, so by the reduced mass the stretch of a bond to one of its atoms is too low, by up to about half where that atom is much the lighter. Reactants and products are each at their lowest found, and apart, from runs that aren't among those timed here. Atoms count as bonded within 1.22 times the sum of their covalent radii plus 0.1 Å, and hollows of different stacking aren't told apart.", "search": "The learned potential PET-MAD began 18 scans and 40 guesses with the bonds half made, and refined the lowest, which it also tried at 24 other places. Another learned potential climbed from 32 copies of the lowest tops. DFT tried 2 of the lowest paths, and a lower one may exist. Moves between sites and conformers are taken to be faster than the step. One calculator jumped between all these structures, which is the likely cause of any warning on its trajectory's energy.", "known_errors": ["Against 15 barriers of small molecules on Ru, Rh, Ir and NiAl, derived from measurements (three are those of functionals that match molecular beams, one of them RPBE), the mean absolute error was 0.41 eV (46% of the mean size) in rev-vdW-DF2, 0.50 (55%) in r²SCAN+rVV10, 0.35 (39%) in optB88-vdW and 0.16 (18%) in RPBE. On average rev-vdW-DF2 put the 7 from the gas 0.56 eV (77%) too low, the 5 splittings on the surface 0.29 eV (31%) too low and the 3 recombinations 0.28 eV (22%) too high. In rev-vdW-DF2, 29 differences between them of over 0.2 eV (0.87 on average) were 58% off, and 86% had the right sign. So rev-vdW-DF2 missed our pass mark (0.2 eV and 25%, with differences under 50% off and 85% right in sign). RPBE met it. Trends between faces are barely tested. No measured case had a halogen, a precursor or a large ligand, or was on Mo or a silicide.", "A random 162 steps were searched again on PET-MAD alone, about three times as hard and from another seed. In rev-vdW-DF2 its top was over 0.1 eV lower (about 14% of a typical barrier) in 24, and that much higher in 11. Only 10 of the lower ones were converged saddles that lead to the products, and those were at most 0.5 eV lower.", "As a test of the program alone, VASP made r²SCAN+rVV10 single points on the same structures for 1099 steps of smaller fragments without spin. Its barriers differed from our DFT code's by a mean 0.004 eV (0.6% of their mean size), and by at most 0.03."], "outcome": "The top is a saddle that was converged on DFT's forces, with a negative curvature along its mode. DFT relaxations from its two sides gave the structures before and after it. Those could stop at 0.05 eV/Å, so either may be a shelf and no true minimum.", "top_above_the_reactants_eV": {"rev-vdW-DF2": 0.11, "r²SCAN+rVV10": 0.1, "optB88-vdW": 0.11, "RPBE": 0.18, "range": "0.08 eV, 64% of their mean size (0.01 eV without RPBE)"}, "reaction_energy_eV": {"rev-vdW-DF2": -2.28, "r²SCAN+rVV10": -2.43, "optB88-vdW": -2.29, "RPBE": -2.24, "range": "0.19 eV, 8% of their mean size (0.15 eV without RPBE)", "signs": "agree"}, "rates": {"about": "By transition-state theory, at kT/h over the highest in free energy of the top and the two sides, with no tunnelling, diffusion or count of equivalent paths. Where two fragments meet, a constant is per site, and is to be multiplied by both coverages. The adsorbate's atoms vibrate harmonically on a rigid slab, with imaginary modes and those under 50 cm⁻¹ raised to that, which understates the entropy of what is loosely bound.", "°C": [200, 300, 400], "forward": {"rev-vdW-DF2_zero_point_change_to_the_top_eV": -0.04, "rev-vdW-DF2_prefactor_over_the_top_at_300_°C_per_s": "5.5e+12", "log10_rate_constant_per_s": {"rev-vdW-DF2": [12.0, 12.1, 12.3], "r²SCAN+rVV10": [12.1, 12.3, 12.4], "optB88-vdW": [12.0, 12.2, 12.3], "RPBE": [11.2, 11.5, 11.7], "range": [0.9, 0.8, 0.7], "range_without_RPBE": [0.1, 0.2, 0.1]}}, "backward": {"rev-vdW-DF2_zero_point_change_to_the_top_eV": -0.02, "rev-vdW-DF2_prefactor_over_the_top_at_300_°C_per_s": "6.6e+12", "log10_rate_constant_per_s": {"rev-vdW-DF2": [-12.4, -8.0, -4.9], "r²SCAN+rVV10": [-13.9, -9.2, -5.9], "optB88-vdW": [-12.5, -8.1, -4.9], "RPBE": [-12.8, -8.3, -5.1], "range": [1.5, 1.2, 1.0], "range_without_RPBE": [1.5, 1.2, 1.0]}}}, "in_rev-vdW-DF2": {"apart": {"CH3C(CH)O*": "C to 3 Mo; C to 2 Mo; O to 2 Mo", "CH3CCH*": "C to 3 Mo (×2)", "O*": "O to 3 Mo"}, "along_the_path": {"before": {"eV_against_the_top_on_the_structures_mesh": -0.14, "parting_C3–O8_Å": 1.42, "bonded": "C to 3 Mo; C to 2 Mo; O to 2 Mo"}, "top": {"eV_against_the_top_on_the_structures_mesh": 0.0, "parting_C3–O8_Å": 1.62, "bonded": "C to 3 Mo (×2); O to 3 Mo"}, "after": {"eV_against_the_top_on_the_structures_mesh": -1.34, "parting_C3–O8_Å": 2.52, "bonded": "C to 3 Mo (×2); O to 3 Mo"}}, "at_the_top": {"bonds_to_the_slab_Å": {"C1–Mo(s)": [2.21, 2.21, 2.28], "C3–Mo(s)": [2.29, 2.41, 2.6], "O8–Mo(s)": [2.13, 2.13, 2.29]}, "own_bonds_Å": {"C1–H2": 1.11, "C1–C3": 1.47, "C3–C4": 1.5, "C4–H5": 1.1, "C4–H6": 1.1, "C4–H7": 1.1, "C3–O8": 1.62}, "bader_charge_e": -1.61, "bader_charges_e": {"C1": -0.7, "H2": 0.05, "C3": -0.06, "C4": 0.05, "H5": 0.02, "H6": 0.02, "H7": 0.02, "O8": -1.0}, "work_function_eV": {"clean": 4.84, "with_it": 4.42}, "d_band_centre_of_the_bonded_atoms_when_clean_eV": -0.21, "largest_move_of_a_slab_atom_Å": 0.16, "wavenumbers_cm-1": "362i 130 149 203 268 293 330 381 442 481 531 686 870 958 991 1089 1174 1346 1411 1419 2901 2924 2995 3014", "structure_Å": "C1 0.00 0.00 1.53; H2 -0.52 0.38 2.44; C3 1.19 -0.81 1.81; C4 1.81 -0.83 3.18; H5 2.70 -1.46 3.21; H6 1.08 -1.20 3.93; H7 2.10 0.20 3.45; O8 0.93 -2.36 1.43; Mo(s) -1.32 0.94 0.03; Mo(s) -0.52 -1.64 0.04; Mo(s) 1.44 0.87 0.09; Mo(s) 2.45 -1.67 0.10; Mo(s) 0.59 -4.18 0.07"}}, "run_times": ["a search for a fragment's poses with the learned potential PET-MAD (72 atoms): 229 s on 16 vCPUs (AMD EPYC).", "a search for a step's saddles with the learned potential PET-MAD (72 atoms): 399 s on 16 vCPUs (Intel Xeon).", "rev-vdW-DF2 search for a saddle and its ends in our DFT code, with the learned potential PET-MAD choosing the steps, 2 runs (72 atoms): 136 to 404 s each on 16 vCPUs (AMD EPYC, Intel Xeon).", "rev-vdW-DF2 relaxation of a slab in our DFT code (64 atoms): 29 s on 16 vCPUs (AMD EPYC).", "rev-vdW-DF2 single point on a slab in our DFT code, with a search for lower electronic states, 3 runs (64 to 72 atoms): 20 to 514 s each on 16 vCPUs (AMD EPYC).", "r²SCAN+rVV10 single point on a slab in our DFT code, with a search for lower electronic states, 2 runs (64 to 72 atoms): 166 to 232 s each on 16 vCPUs (AMD EPYC, Intel Xeon).", "optB88-vdW single point on a slab in our DFT code, with a search for lower electronic states, 2 runs (64 to 72 atoms): 41 to 180 s each on 16 vCPUs (AMD EPYC, Intel Xeon).", "RPBE single point on a slab in our DFT code, with a search for lower electronic states, 2 runs (64 to 72 atoms): 45 to 59 s each on 16 vCPUs (AMD EPYC).", "searches for saddles and their ends with a learned potential, and not DFT (72 atoms): 4 s on one shared H100.", "rev-vdW-DF2 force constants of an adsorbate by finite differences in our DFT code, 2 runs (72 atoms): 379 to 396 s each on 16 vCPUs (AMD EPYC)."]}